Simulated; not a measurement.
{"formula": "CsAgAmTe3", "space_group": "Cmcm", "property": "relaxed structure and formation energy", "method": {"name": "r²SCAN+rVV10", "program": "dft", "known_error": "On compounds of Pa to Cm in our tests, with or without rVV10, it missed over 50 measured formation enthalpies by 0.07 to 0.08 eV per atom and 147 volumes by 2.2% on average."}, "notes": ["DFT took every step of the relaxation. No distortion of lower symmetry was looked for, except any that an order of spins or orbitals brings, so the crystal may be unstable against one.", "The values with spin–orbit coupling rest on a further run, with no atom moved and the spins started along c. All the others leave it out. With Pa to Cm we haven't tested the coupling's effect on the formation energy against measurement, and it can differ much between functionals and between programs.", "The hull is built from a list of measured and predicted phases of these elements, in the same method. Most of those were relaxed by a learned potential and then loosely by DFT, which in a few left the potential's cell as it was.", "In our tests the cohesive energies of 22 transition metals missed by 0.4 eV per atom on average, and a compound carries its elements' errors in proportion.", "In our tests the cohesive energies of Th to Cm missed by up to 1 eV per atom.", "The density takes Am's mass number as 243.", "The states at the Fermi level are averaged over about 0.1 eV.", "A label such as Te1 counts that element's sites, in the structure's order.", "Our list of phases has no other structure of this formula, so none was compared.", "Nearly all the compounds of Am from which the hull is built are copies of like elements' compounds, so a missing competing phase is likelier than usual.", "A partly filled 5f shell has several states in r²SCAN, and a calculation can end in one that is up to 0.1 eV per atom above the lowest, with another gap and another ranking of the magnetic orders. In our tests, r²SCAN's volumes for metals with moments on americium ran from 4 to 15% too large. In our tests against measurement, r²SCAN bound trivalent americium too weakly, by about 0.8 eV for each Am atom, and tetravalent by 0.4. So it can make americium divalent where it really isn't.", "The moments on americium are the spins alone, without the orbital moment. In trivalent americium, the usual kind, the orbital moment cancels the spin, so americium may really have no moment.", "Americium has no stable isotope, so this crystal is radioactive.", "DFT can miss strong correlation in the 5f bands of americium, so the real states at the Fermi level may be quite different.", "r²SCAN+rVV10 can give a metal moments that are too large, or that the real one lacks, and can choose the wrong order."], "structure": {"cell": {"a": 4.51, "b": 16.437, "c": 11.588}, "sites": [["Cs", "4c", 0, 0.2527, 0.25], ["Ag", "4c", 0, 0.5417, 0.25], ["Am", "4a", 0, 0, 0], ["Te", "4c", 0, 0.9384, 0.25], ["Te", "8f", 0, 0.3735, 0.545]], "relaxed_in": "r²SCAN+rVV10", "before_relaxation": {"source": "a guess, made by putting other elements into a known structure and scaling its cell", "space_group": "Cmcm", "cell": {"a": 4.689, "b": 17.587, "c": 12.059}, "sites": [["Cs", "4c", 0, 0.2509, 0.25], ["Ag", "4c", 0, 0.5386, 0.25], ["Am", "4a", 0, 0, 0], ["Te", "4c", 0, 0.9369, 0.25], ["Te", "8f", 0, 0.3778, 0.542]]}}, "values": {"formation_energy_eV_per_atom": -0.982, "energy_above_hull_meV_per_atom": 40, "cohesive_energy_eV_per_atom": 3.33, "band_gap_eV": 0.0, "states_at_fermi_level_per_eV_per_atom": 0.49, "unenhanced_sommerfeld_coefficient_mJ_per_K2_per_mol_of_atoms": 1.15, "density_g_per_cm3": 6.7, "volume_Å3_per_atom": 35.8, "magnetic_order": "antiferromagnetic", "kind_of_order_is_decided_in_this_method": true, "net_moment_μB_per_formula_unit": 0.0, "formation_energy_with_spin_orbit_eV_per_atom": -1.009, "band_gap_with_spin_orbit_eV": 0.0, "states_at_fermi_level_with_spin_orbit_per_eV_per_atom": 0.55, "dimensions_of_bonding": 3, "is_polar": false, "nearest_neighbours_Å": {"Ag–Te": 2.76, "Am–Te": 3.07, "Cs–Te": 3.79}, "neighbours": {"Cs": "8 Te (2 at 3.79, 4 at 3.88 and 2 at 3.95 Å)", "Ag": "4 Te (2 at 2.76 and 2 at 2.82 Å) [AgTe₄ tetrahedron, angles 106 to 119°]", "Am": "6 Te (2 at 3.07 and 4 at 3.11 Å) [AmTe₆ octahedron, angles 86 to 94°]", "Te1": "2 Ag at 2.82 Å, 2 Am at 3.07 Å and 2 Cs at 3.79 Å", "Te2": "1 Ag at 2.76 Å, 2 Am at 3.11 Å and 3 Cs (2 at 3.88 and 1 at 3.95 Å)"}, "shortest_distances_of_other_pairs_Å": {"Ag–Am": 3.73}, "lowest_mixture_of_other_formulas": [{"formula": "CsAg3Te2", "space_group": "C2/m", "share_of_atoms": 0.333, "formation_energy_eV_per_atom": -0.478, "structure_is_from": "the Materials Project"}, {"formula": "CsAm2Te3", "space_group": "P6_3/mmc", "share_of_atoms": 0.267, "formation_energy_eV_per_atom": -1.565, "structure_is_by_analogy": true}, {"formula": "AmTe2", "space_group": "P4/nmm", "share_of_atoms": 0.233, "formation_energy_eV_per_atom": -1.253, "structure_is_by_analogy": true}, {"formula": "Cs2Te3", "space_group": "Cmc2_1", "share_of_atoms": 0.167, "formation_energy_eV_per_atom": -0.924, "structure_is_from": "the Materials Project"}], "energy_above_that_mixture_meV_per_atom": 40}, "notes_on_the_results": {"notes": ["Through its 4 Te, Ag shares edges with 4 Am, and corners with 2 Ag (Ag–Te–Ag 106°). Through its 6 Te, Am shares edges with 4 Ag and 2 Am, and corners with 2 Am (Am–Te–Am 141°). That count leaves out Cs.", "The formation energy is relative to bcc Cs, fcc Ag, double hcp Am (antiferromagnetic in r²SCAN+rVV10, unlike the real metal) and trigonal Te."]}, "run_times": {"relaxation_and_ground_state": ["r²SCAN+rVV10 single point (12 atoms, 24 k-points, spin-polarised): 2.7 min on 4 vCPUs (Intel Xeon).", "r²SCAN+rVV10 single point, 13 runs (spin-polarised, light settings): from 31 s (12 atoms, 120 k-points) to 2.4 min (24 atoms, 90 k-points) on 16 vCPUs (Intel Xeon), summing to 19 min.", "r²SCAN+rVV10 relaxation, 5 runs (spin-polarised): from 3.6 min (12 atoms, 270 k-points, 2 steps) to 20 min (24 atoms, 144 k-points, 5 steps) on 16 vCPUs (Intel Xeon), summing to 54 min.", "r²SCAN+rVV10 single point with band energies (24 atoms, 144 k-points, bands at 74 k-points, spin-polarised): 7.1 min on 16 vCPUs (Intel Xeon).", "r²SCAN+rVV10 single point with density of states (24 atoms, 24 k-points, 192-point k-mesh for the density of states, spin-polarised): 3.3 min on 16 vCPUs (Intel Xeon).", "r²SCAN+rVV10+SOC single point with density of states (24 atoms, 24 k-points, 192-point k-mesh for the density of states): 43 min on 16 vCPUs (Intel Xeon).", "Together these used 34 vCPU-hours."]}}